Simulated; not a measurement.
{"formula": "Cs2CdZn2O4", "space_group": "C2/m", "property": "spin–orbit splittings at the band edges", "method": {"name": "r²SCAN with spin–orbit coupling", "program": "dft", "known_error": "In our tests on 11 semiconductors with no atom heavier than tellurium, r²SCAN's split-off energies were typically 5% under the measured ones (in Carrier and Wei, arXiv:cond-mat/0403409), while its gaps are usually too narrow, and its spin splittings have had only one test against measurement (Sakano et al., arXiv:1205.3005)."}, "notes": ["The bands, and so the gap, were made self-consistent with spin–orbit coupling, with no atom moved.", "The crystal has an inversion, which with time reversal keeps every level twofold, so no band's spins are split.", "Coordinates of k are in the reciprocal axes of the conventional cell.", "The remaining notes are on the crystal's structure and ground state.", "The gap of an oxide of Zn, Cd, In or tetravalent Sn in r²SCAN is often half the real one."], "values": {"r²SCAN_gap_without_the_coupling_eV": 1.93, "r²SCAN_gap_with_the_coupling_eV": 1.93, "valence_top_at": "near k = (0.92, 0, −0.48)", "conduction_bottom_at": "Γ", "valence_spin_splitting_meV": 0, "valence_spin_splitting_coefficient_α_eV_Å": 0, "conduction_spin_splitting_meV": 0, "conduction_spin_splitting_coefficient_α_eV_Å": 0}, "structure": {"cell": {"a": 14.138, "b": 3.475, "c": 6.662, "beta": 106.36}, "sites": [["Cs", "4i", 0.1293, 0, 0.5308], ["Cd", "2a", 0, 0, 0], ["Zn", "4i", 0.3271, 0, 1.0034], ["O", "4i", 0.2121, 0, 0.1441], ["O", "4i", 0.461, 0, 0.1875]], "relaxed_in": "r²SCAN", "starting_structure": "a calculated one from the Alexandria database"}, "ground_state": {"method": "r²SCAN", "program": "dft", "energy_above_hull_meV_per_atom": 19, "magnetic_order": "none"}, "notes_on_the_results": {"notes": ["Without the coupling, neither edge is a threefold level that lies clear of the other bands, so no split-off energy is given."]}, "run_times": {"this_property": ["r²SCAN+SOC single point with band energies (9 atoms, 64 k-points, with a search for the band edges over many further k-points): 15 s on 16 vCPUs (Intel Xeon)."]}}